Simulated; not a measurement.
{"material": "amorphous SiO₂/largely crystalline HfO₂ with an oxide layer of 75% Dy and 25% Sc", "family": "dipole layers between amorphous silica and largely crystalline hafnia", "design": {"dopant": "Sc", "codopant": "Dy", "share": 75}, "added_cations_1e14_per_cm2": {"Dy": 5.44, "Sc": 1.81}, "method": "Learned potentials made this structure. NEP89 quenched the two films, and PET-MAD relaxed them, and then, with every mass set to 25 u, melted the middle of the stack at 5000 K, held it at 3200 K for 4.5 ps, cooled it to 1400 K in 9 ps and then to 100 K, and relaxed it. r²SCAN in our DFT code at 500 eV (PAW, Γ point, dipole correction) then relaxed it for up to 12 steps, towards 0.12 eV/Å. Atoms tagged 0 stayed where the potentials put them, and those tagged 2 moved as one body. The undoped stacks' and crystalline oxides' values were calculated beforehand in our DFT code, with the same PAW files. A threshold shift is the vacuum step of a blank, which is the same stack with a layer of HfO₂, less this stack's. The learned potential is poor for open 4f shells, so it melted Y in place of Dy, and only the DFT relaxation tells the two apart. There Dy is trivalent, with its 4f electrons held in the core, so their levels are left out of the gap.", "check_against_measurements": "This method missed its check: for six elements, differences between mean shifts were 0.32 V off, where 0.25 was allowed and predicting no change gives 0.44. That supports a large change's direction, and not its size. The other quantities are unchecked. Measured with Dy alone, in other stacks: about −0.25 V from a 1 nm cap, of which an unknown share reached the interface (Van Elshocht et al., Journal of Vacuum Science and Technology B 27, 209, 2009). Measured with Sc alone, in other stacks: −0.05 V for a whole film of its oxide, with fixed charge taken out (Adachi et al., ECS Transactions 11(4), 157, 2007).", "limits": "There is no silicon channel, gate metal or fixed charge, and the layer was put at the interface by hand. The potentials have no explicit long-range electrostatics. PET-MAD's energies favour large dipoles more than r²SCAN's do, so it probably exaggerates differences between layers. The slab's free faces can set its gap. The melt's height is fixed by an assumed volume for each oxide, which the added thickness mostly repeats.", "note": "This is one small glass. Its step scatters from glass to glass by 0.6 to 1.2 V, depending on the layer, so only the mean of many is a prediction. A state's shares are as our DFT code divides it among the atoms, and another division would give other shares.", "caution": "Some of these results are doubtful; see the notes after them.", "zero_of_the_shifts": "The blank only adds HfO₂ to HfO₂, which should shift nothing, yet its vacuum step lies 0.26 ± 0.05 V from that of the stack with no layer, for an unknown cause. So the zero of these shifts is unsure by about that much, and those from the blank were mostly more negative than the measured ones.", "threshold_shift_of_all_cells_V": {"mean": -0.432, "standard_error": 0.078, "cells": 127, "mean_from_the_stack_with_no_layer": -0.169}, "r2SCAN": {"vacuum_step_hafnia_less_silica_eV": -0.537, "slab_gap_eV": 4.302, "highest_filled_state_shares": {"Si": 0.0, "O": 0.95, "Hf": 0.03, "Dy": 0.0, "Sc": 0.01}, "lowest_empty_state_shares": {"Si": 0.0, "O": 0.4, "Hf": 0.59, "Dy": 0.01, "Sc": 0.01}, "threshold_shift_V": -0.71, "largest_force_left_eV_per_angstrom": 0.336, "dopants": {"Dy": {"effective_coordination_number": 5.46, "oxygen_bond_angstrom": 2.271, "share_of_its_oxygens_on_Si": 0.59, "share_of_its_oxygens_on_Hf": 0.45}, "Sc": {"effective_coordination_number": 4.67, "oxygen_bond_angstrom": 2.048, "share_of_its_oxygens_on_Si": 0.22, "share_of_its_oxygens_on_Hf": 0.67}}, "Si_O_Si_bridges": 41, "oxygens_on_one_Si": 14, "O_O_bonds": 0}, "structure_from_the_learned_potentials": {"cell_angstrom": [10.5, 10.5, 29.0], "elements": "Si O O O O O O Si O Si O O Si O Si Si O O O O O O O Si O Si Si Si O Si O O Si O Si O O O Si Si O O O O O O Si Si O O O O O O Si Si O O O O O Si Si O O O O Si O Si O Si Hf O O Hf O O Hf Hf Hf O O Hf O O Hf O O O O O O Hf Hf O O Hf O O O O O O O O Hf O O Hf O O Hf Hf O O Hf O O O O O O Hf O Hf O O O Hf O O O Hf Hf Hf Hf O O O O O Hf Hf O O O O O O Dy Dy Sc O O O Dy O Dy Dy Dy O Sc O", "tags": "11101010101011101001100101010110001111101001011000011100110100110100000121111222111222112121221211121112111222122122121122212111121221212121222211111111111111111111", "positions_angstrom": [[6.618, 4.878, 16.413], [3.016, 10.383, 10.912], [1.846, 4.14, 13.435], [4.388, 4.452, 6.08], [2.845, 8.143, 12.126], [7.135, 4.186, 6.013], [1.515, 1.886, 11.698], [8.097, 5.47, 6.388], [6.683, 6.194, 15.463], [2.338, 1.19, 5.824], [6.375, 1.305, 9.802], [5.652, 2.505, 7.457], [5.941, 7.602, 9.589], [6.998, 6.396, 9.972], [1.195, 3.763, 14.928], [0.326, 8.301, 8.449], [8.56, 10.496, 10.904], [5.387, 7.601, 8.057], [7.51, 8.94, 6.991], [7.409, 2.119, 11.979], [3.374, 5.633, 12.122], [2.685, 3.723, 7.792], [7.8, 0.941, 7.581], [0.701, 3.007, 10.792], [9.202, 10.196, 5.435], [8.19, 3.513, 11.591], [0.176, 9.542, 5.767], [1.757, 5.274, 12.262], [9.549, 5.746, 5.687], [3.098, 1.452, 11.278], [8.525, 8.035, 11.862], [5.148, 8.707, 5.796], [6.307, 1.23, 8.229], [0.181, 9.492, 7.381], [1.978, 9.151, 11.098], [8.039, 4.7, 12.602], [9.46, 8.365, 9.346], [4.602, 7.448, 10.451], [7.354, 5.089, 9.102], [5.132, 10.328, 6.052], [0.348, 4.942, 15.575], [1.743, 5.409, 5.852], [5.978, 4.854, 8.294], [0.746, 6.419, 12.589], [0.517, 6.892, 7.659], [3.307, 2.126, 9.779], [4.152, 7.102, 11.973], [0.481, 6.482, 6.085], [0.49, 7.967, 5.299], [2.345, 2.781, 5.366], [3.814, 0.568, 5.506], [6.905, 8.88, 9.87], [1.501, 8.57, 9.623], [1.319, 4.475, 10.908], [2.765, 4.144, 6.222], [6.256, 7.944, 6.727], [7.825, 3.889, 10.06], [6.112, 10.416, 12.084], [8.501, 5.274, 7.964], [4.068, 1.924, 12.471], [6.557, 0.323, 5.389], [7.849, 10.387, 6.32], [7.084, 0.718, 11.128], [0.753, 9.637, 12.069], [1.267, 0.123, 5.194], [0.795, 2.538, 9.26], [5.297, 0.058, 7.678], [2.272, 2.344, 8.537], [1.971, 1.234, 7.408], [5.749, 4.013, 6.903], [7.004, 6.656, 6.108], [8.434, 8.845, 10.51], [9.886, 2.184, 23.37], [6.318, 0.365, 20.16], [6.953, 2.299, 17.978], [1.06, 5.826, 19.472], [9.425, 2.363, 19.388], [3.488, 3.933, 23.797], [2.045, 7.432, 22.275], [4.636, 5.681, 23.363], [6.279, 7.693, 17.026], [6.599, 7.516, 20.104], [4.82, 6.877, 18.289], [9.884, 5.683, 23.379], [5.886, 5.682, 21.778], [5.928, 0.431, 23.744], [5.732, 2.202, 19.538], [4.631, 4.015, 19.471], [8.736, 7.434, 23.806], [0.383, 7.617, 18.559], [8.739, 0.44, 23.805], [8.171, 8.241, 16.846], [8.737, 3.932, 23.8], [4.635, 9.179, 23.369], [1.503, 9.154, 19.388], [0.635, 9.177, 21.794], [1.386, 7.759, 15.95], [0.814, 2.01, 19.561], [6.161, 2.926, 14.408], [0.679, 3.935, 23.743], [3.443, 9.282, 18.713], [2.322, 5.632, 17.92], [2.542, 0.258, 16.15], [3.163, 9.18, 21.981], [1.712, 3.85, 20.014], [0.062, 10.159, 14.761], [4.271, 10.411, 16.962], [8.415, 2.184, 21.981], [0.679, 0.433, 23.743], [7.301, 7.434, 22.272], [1.941, 0.479, 20.257], [3.488, 7.431, 23.796], [9.886, 9.183, 23.38], [5.783, 5.645, 19.621], [8.414, 9.186, 21.994], [3.16, 5.682, 21.98], [0.675, 0.933, 16.43], [0.642, 2.182, 21.788], [7.171, 4.006, 20.074], [6.029, 9.482, 17.967], [0.634, 5.686, 21.792], [3.166, 2.18, 21.987], [5.929, 3.938, 23.744], [8.45, 3.749, 18.495], [3.488, 0.43, 23.8], [5.35, 9.123, 19.762], [4.296, 1.544, 18.302], [5.151, 4.235, 16.483], [9.258, 7.73, 14.591], [7.302, 0.434, 22.277], [3.504, 6.039, 15.111], [8.413, 5.685, 21.99], [5.928, 7.428, 23.739], [3.099, 7.058, 16.62], [7.299, 3.935, 22.272], [7.312, 1.895, 15.898], [4.634, 2.182, 23.376], [7.01, 5.568, 17.913], [5.888, 2.188, 21.793], [4.591, 8.455, 16.126], [0.678, 7.434, 23.753], [5.889, 9.178, 21.786], [2.05, 3.931, 22.271], [2.051, 0.43, 22.273], [7.924, 0.63, 14.246], [5.441, 7.002, 12.901], [9.002, 0.938, 16.534], [9.859, 5.173, 18.507], [1.265, 2.484, 17.657], [7.944, 3.9, 16.319], [3.228, 3.578, 17.72], [4.221, 4.231, 14.266], [5.73, 1.18, 13.546], [0.392, 2.326, 14.731], [5.641, 0.686, 15.674], [2.67, 3.389, 15.587], [10.088, 0.905, 13.022], [2.172, 7.362, 20.253], [10.01, 6.716, 16.657], [0.789, 8.134, 13.839], [7.631, 6.706, 13.262], [9.746, 2.872, 11.531], [8.733, 9.639, 15.455], [0.524, 0.006, 18.233]]}, "structure_after_r2SCAN": {"cell_angstrom": [10.5, 10.5, 29.0], "elements": "Si O O O O O O Si O Si O O Si O Si Si O O O O O O O Si O Si Si Si O Si O O Si O Si O O O Si Si O O O O O O Si Si O O O O O O Si Si O O O O O Si Si O O O O Si O Si O Si Hf O O Hf O O Hf Hf Hf O O Hf O O Hf O O O O O O Hf Hf O O Hf O O O O O O O O Hf O O Hf O O Hf Hf O O Hf O O O O O O Hf O Hf O O O Hf O O O Hf Hf Hf Hf O O O O O Hf Hf O O O O O O Dy Dy Sc O O O Dy O Dy Dy Dy O Sc O", "tags": "11101010101011101001100101010110001111101001011000011100110100110100000121111222111222112121221211121112111222122122121122212111121221212121222211111111111111111111", "positions_angstrom": [[6.092, 4.613, 16.248], [2.966, 10.336, 10.873], [1.589, 4.063, 13.244], [4.388, 4.452, 6.08], [2.764, 8.104, 12.024], [7.135, 4.186, 6.013], [1.354, 1.818, 11.528], [8.097, 5.47, 6.388], [6.147, 5.883, 15.25], [2.338, 1.19, 5.824], [6.411, 1.32, 9.802], [5.652, 2.505, 7.457], [5.907, 7.512, 9.594], [6.99, 6.326, 10.009], [0.801, 3.57, 14.635], [0.326, 8.301, 8.449], [8.498, 10.386, 10.916], [5.387, 7.601, 8.057], [7.51, 8.94, 6.991], [7.71, 1.972, 11.978], [3.345, 5.598, 12.193], [2.685, 3.723, 7.792], [7.8, 0.941, 7.581], [0.7, 3.084, 10.67], [9.202, 10.196, 5.435], [8.182, 3.485, 11.557], [0.176, 9.542, 5.767], [1.724, 5.254, 12.139], [9.549, 5.746, 5.687], [2.95, 1.399, 11.227], [8.593, 7.944, 11.906], [5.148, 8.707, 5.796], [6.307, 1.23, 8.229], [0.181, 9.492, 7.381], [1.929, 9.101, 11.03], [7.809, 4.62, 12.559], [9.462, 8.335, 9.36], [4.56, 7.259, 10.413], [7.354, 5.046, 9.101], [5.132, 10.328, 6.052], [-0.089, 4.679, 15.32], [1.743, 5.409, 5.852], [5.978, 4.854, 8.294], [0.69, 6.402, 12.313], [0.517, 6.892, 7.659], [3.281, 2.096, 9.776], [4.044, 7.093, 11.948], [0.481, 6.482, 6.085], [0.49, 7.967, 5.299], [2.345, 2.781, 5.366], [3.814, 0.568, 5.506], [6.878, 8.768, 9.935], [1.534, 8.541, 9.542], [1.515, 4.454, 10.729], [2.765, 4.144, 6.222], [6.256, 7.944, 6.727], [7.755, 3.802, 10.024], [5.974, 10.456, 11.985], [8.501, 5.274, 7.964], [3.762, 1.878, 12.511], [6.557, 0.323, 5.389], [7.849, 10.387, 6.32], [7.057, 0.699, 11.144], [0.645, 9.575, 11.897], [1.267, 0.123, 5.194], [0.754, 2.571, 9.153], [5.297, 0.058, 7.678], [2.272, 2.344, 8.537], [1.971, 1.234, 7.408], [5.749, 4.013, 6.903], [7.004, 6.656, 6.108], [8.419, 8.742, 10.536], [8.998, 1.988, 23.204], [5.61, 0.157, 19.998], [6.273, 2.055, 17.899], [0.358, 5.632, 19.278], [8.715, 2.099, 19.198], [2.6, 3.737, 23.63], [1.157, 7.236, 22.109], [3.748, 5.485, 23.196], [5.617, 7.474, 16.777], [5.826, 7.309, 19.945], [4.14, 6.629, 18.028], [8.996, 5.487, 23.212], [4.998, 5.486, 21.612], [5.04, 0.235, 23.578], [4.98, 1.99, 19.391], [3.905, 3.82, 19.242], [7.848, 7.239, 23.639], [-0.315, 7.317, 18.28], [7.851, 0.244, 23.638], [7.516, 7.939, 16.72], [7.849, 3.736, 23.634], [3.746, 8.983, 23.202], [0.744, 8.926, 19.056], [-0.253, 8.981, 21.627], [0.823, 7.427, 15.596], [0.095, 1.952, 19.455], [5.846, 2.47, 14.163], [-0.209, 3.739, 23.577], [2.735, 9.065, 18.552], [1.631, 5.378, 17.738], [1.913, 0.058, 15.784], [2.275, 8.984, 21.815], [0.982, 3.697, 19.916], [-0.62, 10.057, 14.391], [3.505, 10.176, 16.796], [7.527, 1.989, 21.815], [-0.209, 0.238, 23.577], [6.413, 7.238, 22.105], [0.936, 0.233, 20.008], [2.599, 7.236, 23.629], [8.998, 8.987, 23.214], [5.052, 5.43, 19.433], [7.526, 8.99, 21.828], [2.272, 5.486, 21.813], [0.097, 0.772, 16.119], [-0.246, 1.986, 21.621], [6.411, 3.815, 19.925], [5.344, 9.245, 17.758], [-0.254, 5.49, 21.625], [2.278, 1.985, 21.82], [5.04, 3.742, 23.577], [7.746, 3.534, 18.381], [2.6, 0.234, 23.633], [4.647, 8.927, 19.553], [3.542, 1.305, 18.212], [4.733, 3.759, 16.251], [8.745, 7.474, 14.549], [6.414, 0.239, 22.11], [3.153, 5.607, 15.129], [7.525, 5.489, 21.824], [5.039, 7.232, 23.573], [2.499, 6.767, 16.409], [6.411, 3.739, 22.105], [6.614, 1.633, 15.878], [3.746, 1.986, 23.209], [6.318, 5.33, 17.746], [5.0, 1.992, 21.626], [3.902, 8.262, 15.91], [-0.21, 7.238, 23.587], [5.001, 8.982, 21.62], [1.162, 3.735, 22.104], [1.163, 0.235, 22.106], [6.789, -0.118, 14.636], [5.269, 7.291, 12.917], [8.466, 0.884, 16.292], [9.199, 4.886, 18.32], [0.672, 2.161, 17.536], [7.425, 3.651, 16.24], [2.593, 3.34, 17.481], [3.874, 3.788, 14.142], [5.162, 0.689, 13.602], [-0.015, 2.176, 14.35], [4.713, 0.759, 15.691], [2.185, 3.042, 15.36], [9.996, 0.848, 12.641], [1.359, 7.201, 20.076], [9.476, 6.383, 16.405], [0.098, 8.027, 13.567], [7.294, 6.606, 13.168], [9.792, 3.137, 11.438], [8.211, 9.43, 15.515], [-0.115, -0.61, 17.551]]}, "notes_on_the_results": {"known_limit": "Where our DFT code holds a lanthanide's 4f shell in the core, it uses pslibrary's PAW files with an added f projector. That projector was set by agreement with VASP, so a repeat in VASP isn't wholly independent. "}, "run_times": ["melt and quench of 2 cells with the learned potential PET-MAD, 64 runs (164 atoms): 2,870 to 5,125 s each on 4 vCPUs (AMD EPYC).", "r²SCAN relaxation in our DFT code, 128 runs (164 atoms): 122 to 1,159 s each on 16 vCPUs (AMD EPYC, Intel Xeon).", "HSE06 single point in our DFT code, 4 runs (164 atoms): 461 to 818 s each on 16 vCPUs (AMD EPYC, Intel Xeon)."]}